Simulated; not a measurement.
{"formula": "Rb2Tl3PuO6", "space_group": "C2/m", "property": "orbital make-up of the electronic states", "method": {"name": "r²SCAN+U (U = 1 eV on Pu), with Löwdin's projections of the states", "program": "dft", "known_error": "We haven't tested it with a U on an f shell, and without a U another choice of orbitals often changes a share by 10 to 60% of itself, and typically moves a centre by 0.1 eV, or by 0.3 for an early metal's d and 0.7 for a metal's p."}, "notes": ["The DFT code projects the states on free atoms' orbitals, made orthogonal by Löwdin's method, and our own script averages over energy, so counts and shares are approximate.", "A shell's centre is the mean energy of the middle 80% of its filled states, over all its element's atoms, and its marks are the means around their 10% and 90% points. Its count includes its share of the bonds, so a formally empty shell has one too.", "What a shell has below the lowest energy that is counted, as in the 2s bands of N, O and F, is left out, so its count can be short.", "Energies are from the valence-band top, and states are counted down to −12 eV, or −17 for Rb 4p and Tl 6s. A shell may have gaps between its marks, so its centre is a mean and needn't be a level. Weight in a distant band can pull a mark far out, and the centre too.", "The U lowers the filled states of the shell that it acts on and raises the empty ones, so these figures depend on its size.", "In reality the 5f states of Pu are much changed by spin–orbit coupling and by correlation, which are left out, so their figures are only a rough guide.", "The shares of the highest filled and the lowest empty state are means over any states that are degenerate with them. Those within 0.3 eV can differ, since a flatter band nearby can outweigh that state.", "The rest of the states lies in shells that aren't named, such as most elements' outer s, or in no orbital, as between the atoms. Most metals' empty p shells aren't projected on, so their neighbours' counts and shares take in part of that weight.", "The d shell of Pu is wide enough to take in part of the neighbours' states, so its weight in the filled states can be too high.", "These states are calculated without spin–orbit coupling, which would split Rb 4p and Tl 6p.", "The remaining notes are on the crystal's structure and ground state.", "With spin–orbit coupling a gap in r²SCAN+U is usually too narrow, so it needn't be nearer the real one than the gap without.", "r²SCAN+U can choose the wrong magnetic order, or give one to a crystal that really has none."], "caution": "The crystal's structure or ground state is in some doubt; see the notes after the results.", "structure": {"cell": {"a": 6.752, "b": 12.044, "c": 6.355, "beta": 108.85}, "sites": [["Rb", "4g", 0, 0.1716, 0], ["Tl", "2c", 0, 0, 0.5], ["Tl", "4h", 0, 0.3516, 0.5], ["Pu", "2b", 0, 0.5, 0], ["O", "4i", 0.3278, 0, 0.2387], ["O", "8j", 0.1839, 0.3864, 0.1757]], "relaxed_in": "r²SCAN+U (U = 1 eV on Pu)", "starting_structure": "a calculated one from the Alexandria database"}, "values": {"filled_shells": {"Rb 4p": {"electrons_per_atom": 5.9, "centre_eV": -9.99, "lower_mark_eV": -10.3, "upper_mark_eV": -9.8}, "Tl 6s": {"electrons_per_atom": 1.7, "centre_eV": -3.72, "lower_mark_eV": -5.6, "upper_mark_eV": -0.8}, "Tl 6p": {"electrons_per_atom": 0.7, "centre_eV": -2.51, "lower_mark_eV": -6.3, "upper_mark_eV": -0.8}, "Pu 6d": {"electrons_per_atom": 1.7, "centre_eV": -3.98, "lower_mark_eV": -6.2, "upper_mark_eV": -2.2}, "Pu 5f": {"electrons_per_atom": 4.7, "centre_eV": -2.13, "lower_mark_eV": -3.5, "upper_mark_eV": -1.2}, "O 2p": {"electrons_per_atom": 4.7, "centre_eV": -2.31, "lower_mark_eV": -4.3, "upper_mark_eV": -0.9}}, "shares_within_0.3_eV_of_the_valence_band_top_percent": {"O 2p": 58, "Tl 6s": 24, "Tl 6p": 8, "Pu 5f": 5, "Pu 6d": 1, "the rest": 3}, "shares_within_0.3_eV_of_the_conduction_band_bottom_percent": {"Pu 5f": 74, "O 2p": 17, "Tl 6p": 5, "the rest": 3}, "shares_of_the_highest_filled_state_percent": {"O 2p": 56, "Tl 6s": 27, "Pu 5f": 7, "Tl 6p": 7, "the rest": 3}, "shares_of_the_lowest_empty_state_percent": {"Pu 5f": 74, "Tl 6p": 13, "O 2p": 9, "the rest": 4}}, "ground_state": {"method": "r²SCAN+U", "program": "dft", "energy_above_hull_meV_per_atom": 49, "magnetic_order": "antiferromagnetic", "kind_of_order_is_decided_in_this_method": false}, "notes_on_the_results": {"notes": ["The highest energy at which Rb 4p holds most of the states is −9.69 eV, and the next band begins 3.85 eV above that.", "The remaining notes are on the crystal's structure and ground state.", "The ground state's moments on plutonium are the spins alone, without the orbital moments that spin–orbit coupling brings. The real moments on plutonium, and their order, may be quite different, or they may vanish.", "The magnetic order is undecided, since the lowest states are too close to rank with confidence.", "The gap depends on the order: in r²SCAN+U and on the same k-points, another state, with a net moment of 1.0 μB per formula unit, has a gap that is 0.08 eV narrower.", "The electrons with a U may settle in several states, and this is the lowest that a search found in this cell."]}, "run_times": {"this_property": ["r²SCAN+U single point with density of states (24 atoms, 75 k-points, 500-point k-mesh for the density of states, spin-polarised): 2.6 min on 16 vCPUs (Intel Xeon)."]}}